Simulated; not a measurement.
{"formula": "Ba2Sr", "space_group": "Immm", "property": "optical response and colour of a metal", "method": {"name": "r²SCAN", "program": "dft", "known_error": "In our tests on 21 metals, its reflectance near 633 nm missed the measured one by 4 percentage points in the median, but by 19 to 28 in copper, TiN and AuAl₂, and in an earlier test by 38 in VN."}, "notes": ["The spectrum is that of independent particles, without local fields or spin–orbit coupling. The free electrons' damping isn't calculated, but taken as 0.1 eV. The transitions between bands are smeared by 0.1 eV, and their lifetimes, which would smooth peaks and dips, are left out.", "A reflectance is a flat surface's at normal incidence, and the colour is that of its mirror reflection in daylight. They and ε are means over polarisations. The film is free-standing and has that mean ε, and the sunlight is AM1.5G. The sphere is far smaller than the wavelength, and a value for a range is a mean over photon energy. The dip is the lowest clear local minimum from 390 to 750 nm, and its place is only rough.", "These are the figures of the magnetic order that is given, and can change much with that order. The plasma energy and colour can be far off if the moments are false.", "The lowest plasmon is taken as the first energy at which ε₁ rises through zero with an ε₂ under 2, or under 5 if that zero is sharp. The strongest peak of energy loss can lie far higher."], "caution": "The crystal's structure or ground state is in some doubt; see the notes after the results.", "values": {"unscreened_plasma_energy_of_free_electrons_eV": 2.05, "least_unscreened_plasma_energy_over_polarisations_eV": 1.86, "polarisation_of_plasmon_and_onset": "along a", "lowest_plasmon_eV": 6.93, "interband_onset_eV": null, "reflectance_percent": {"450 nm": 46, "550 nm": 55, "633 nm": 58, "650 nm": 57}, "permittivity_at_633_nm": {"ε1": -5.7, "ε2": 8.5}, "dip_in_reflectance": {"wavelength_nm": 460, "reflectance_percent": 46}, "interband_ε2": {"0.5 eV": 45, "0.75 eV": 29, "1 eV": 20, "1.25 eV": 15, "1.5 eV": 13, "2 eV": 7.9, "3 eV": 4.1, "5 eV": 1.7}, "plasmonic_quality_−ε1/ε2_at_633_nm": 0.67, "colour_CIELAB": {"L*": 79, "a*": 0, "b*": 8, "C*": 8}, "sunlight_absorbed_by_an_opaque_piece_percent": 44, "daylight_through_a_10_nm_film_percent": 53, "width_of_hyperbolic_range_eV": 0.0, "absorption_of_a_small_sphere_in_water_um2_per_um3": {"400 to 700 nm": 49, "700 to 1350 nm": 10}, "mean_interband_ε2_from_800_to_2500_nm": 23}, "structure": {"cell": {"a": 4.309, "b": 6.823, "c": 12.968}, "sites": [["Ba", "4i", 0, 0, 0.3328], ["Sr", "2a", 0, 0, 0]], "relaxed_in": "r²SCAN", "starting_structure": "a calculated one from the Alexandria database"}, "ground_state": {"method": "r²SCAN", "program": "dft", "energy_above_hull_meV_per_atom": 22, "magnetic_order": "ferromagnetic", "kind_of_order_is_decided_in_this_method": false}, "notes_on_the_results": {"notes": ["The free electrons' plasma energy is 2.05 eV (2.2 along a, 2.1 along b and 1.9 along c). The plasmon is given for light polarised along a, where the crystal conducts best. With the transitions between bands, the lowest plasmon lies at 6.93 eV, where that polarisation's ε₁ rises through zero and ε₂, with the free electrons' part, is 0.37. By axis, the lowest plasmons are: 6.93 eV along a, 3.95 eV along b and 6.97 eV along c.", "Up to 8 eV, the mean ε₂ of the transitions between bands has a local peak of 2.0 at 4.5 eV. For light polarised along a, the ε₂ of the transitions between bands is already over 1 at 0.3 eV, the lowest energy that is looked at, so no onset is given. A clear window, in which it stays under 1 just above the plasmon, is looked for only where the plasmon lies under 5 eV.", "Between 0.5 and 5 eV, a small sphere of it in water absorbs with its most prominent peak at 3.46 eV, where its cross-section for each volume is 144 μm² per μm³ and ε is −2.8 + 2.0i for the polarisation that absorbs most. The sphere's plasmon needs ε₁ near −3.5 and a small ε₂.", "From 3.96 eV to 5.27 eV, ε₁ is negative for one polarisation and positive for another. But to count as hyperbolic it has to be larger in size than ε₂ in both, and no such range is 0.05 eV wide. Within that stretch it comes nearest at 4.18 eV, where ε is −0.56 + 1.2i along a, 0.68 + 1.4i along b and −0.30 + 1.5i along c.", "The remaining notes are on the crystal's structure and ground state.", "The magnetic order is undecided, since a rougher run with opposed spins, which are slight within the atomic spheres, ended near or below parallel spins and wasn't followed up. DFT often gives a metal weak moments that the real one lacks, so this one's may not be real."]}, "run_times": {"this_property": ["r²SCAN single point with independent-particle optics (3 atoms, 1,152 k-points, 81 bands, k·p interpolation between the k-points, spin-polarised): 77 s on 16 vCPUs (Intel Xeon)."]}}